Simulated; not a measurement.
{"formula": "SrCu4Sn2", "space_group": "I4/mcm", "property": "surface energy and work function", "of": {"face": "(3 1 0)", "termination": "Cu, with Sn at 0.18 Å beneath it as cut"}, "method": {"name": "r²SCAN on a slab", "program": "dft", "known_error": "In our r²SCAN tests, work functions were 0.2 eV too low on average and up to 0.7 (37 faces of 16 crystals), and five elements' mean surface energies within 21% of measurement; compounds' are untested."}, "notes": ["The surface stress is rough: in our test on one face of a metal, it went from 0.8 to 1.9 N/m with the mesh and the thickness.", "The slab is bare and stoichiometric. A learned potential (PET-OMat) chose its cut and starting positions, from which r²SCAN relaxed it. A reconstruction may have been missed, and no other thickness was tried.", "The values leave out spin–orbit coupling."], "structure": {"cell": {"a": 8.182, "c": 7.737}, "sites": [["Sr", "4a", 0, 0, 0.25], ["Cu", "16l", 0.1334, 0.6334, 0.1605], ["Sn", "8h", 0.3372, 0.8372, 0]], "relaxed_in": "r²SCAN", "starting_structure": "a calculated one from the Materials Project", "slab": {"atoms": 56, "thickness_A": 10.3, "surface_cell": {"a": 7.74, "b": 13.5, "gamma": 106.6}}}, "values": {"surface_energy_J_per_m2": 0.9, "work_function_eV": 3.89, "tensile_surface_stress_averaged_over_directions_N_per_m": 0.6, "outer_atoms_move_out_from_slab_middle_A": {"Cu": -0.25}}, "ground_state": {"method": "r²SCAN", "program": "dft", "energy_above_hull_meV_per_atom": 34, "magnetic_order": "none"}, "notes_on_the_results": {"notes": ["The cut breaks 12.0 Cu–Sn (2.67 to 2.73 Å), 12.0 Sr–Cu (3.27 Å), 12.0 Sr–Sn (3.62 Å) and 6.0 Cu–Cu (2.59 to 3.03 Å) bonds per nm², for the two new faces together."]}, "run_times": {"this_property": ["The learned potential PET-OMat, first guess at the structure, which DFT may not use (14 atoms): 10 s on 4 vCPUs (AMD EPYC).", "The learned potential PET-OMat, screening and relaxations of candidate slabs, 4 runs (at most 112 atoms): from 57 s (1 face) to 8.0 min (13 faces) on 16 vCPUs (AMD EPYC), summing to 12 min.", "r²SCAN relaxation in a fixed cell, 2 runs (cell with vacuum): 5 s (28 atoms, 36 k-points, 5 steps) and 5 s (56 atoms, 15 k-points, 4 steps) on one H100 GPU.", "r²SCAN relaxation in a fixed cell (28 atoms, 36 k-points, cell with vacuum, 4 steps): 3.0 min on 4 vCPUs (Intel Xeon).", "r²SCAN single point, 6 runs: from 1.9 min (14 atoms, 768 k-points) to 6.5 min (56 atoms, 28 k-points, cell with vacuum) on 4 vCPUs (Intel Xeon), summing to 20 min.", "r²SCAN relaxation in a fixed cell (28 atoms, 36 k-points, cell with vacuum, 5 steps): 47 s on 16 vCPUs (AMD EPYC).", "r²SCAN single point (28 atoms, 64 k-points, cell with vacuum): 53 s on 16 vCPUs (AMD EPYC).", "Together these used 5.2 vCPU-hours and 10 s of an H100.", "These runs were for 4 cuts of its faces together."]}}